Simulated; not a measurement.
{"formula": "La5Sn2Si", "space_group": "Pbam", "property": "Mössbauer parameters", "of": {"nucleus": "119Sn"}, "method": {"name": "r²SCAN", "program": "dft", "known_error": "In our tests its isomer shifts missed 27 measured ones by 0.12 mm/s on average, and its splittings were typically a quarter off, and too large for tin(II)."}, "notes": ["The parameters are for atoms at rest. Velocities are for the γ ray of 23.87 keV. The splitting has the sign of eQVzz, for the excited level's tabulated quadrupole moment Q of −132 mb (Stone, IAEA, INDC(NDS)-0833, 2021).", "The hyperfine field rests on the calculated magnetic order, leaves out its orbital and dipolar parts, and isn't given as a value. At Sb in Pd₂MnSb it was 15% too large (Phys. Rev. C 13, OSTI 7362589).", "The isomer shift is against CaSnO₃ or SnO₂, from the density at the nucleus by a straight line that is fitted to the measured shifts of 27 sites. How well it ranks similar crystals hasn't been tested.", "Spin–orbit coupling is left out, which can move the gradients at and beside Sn. In our tests it moved some heavy elements' by next to nothing, and Bi's in Bi₂Se₃ by over half.", "The gradients are those of the magnetic state, whose order, uneven filling of the orbitals or slight distortion can give a site a gradient or an asymmetry that the structure's symmetry forbids.", "The remaining notes are on the crystal's structure and ground state.", "r²SCAN can give a metal moments that are too large, or that the real one lacks, and can choose the wrong order."], "caution": "The crystal's structure or ground state is in some doubt; see the notes after the results.", "values": {"sites": {"Sn": {"isomer_shift_mm_per_s": 1.85, "quadrupole_splitting_mm_per_s": -0.39, "Vzz_1e21_V_per_m2": 4.45, "asymmetry": 0.64, "Vzz_axis": "at 79° to its shortest bond (to La)", "contact_hyperfine_field_T": null}}}, "structure": {"cell": {"a": 8.493, "b": 13.092, "c": 4.798}, "sites": [["La", "2a", 0, 0, 0], ["La", "4g", 0.146, 0.2928, 0], ["La", "4h", 0.1963, 0.5681, 0.5], ["Sn", "4h", 0.0764, 0.829, 0.5], ["Si", "2c", 0, 0.5, 0]], "relaxed_in": "r²SCAN", "starting_structure": "a calculated one from the Alexandria database"}, "ground_state": {"method": "r²SCAN", "program": "dft", "energy_above_hull_meV_per_atom": 19, "magnetic_order": "ferromagnetic", "kind_of_order_is_decided_in_this_method": false}, "notes_on_the_results": {"notes": ["At Sn the calculation gives a contact hyperfine field of −4.5 T, counted as positive along the crystal's net spin moment.", "By Löwdin's projections, Sn's valence shell holds 1.40 s and 3.23 p electrons, of which the p orbital along the axis of Vzz holds 1.06 electrons, and the two across it 1.09 each on average. These counts move charge from anions to cations, so they compare only between sites with like neighbours, and to about 0.03 electron. In our tests an imbalance of under 0.2 electron followed the gradient poorly. In a few test crystals an s electron was worth about +3.6 mm/s of shift, and a p electron −0.4.", "The remaining notes are on the crystal's structure and ground state.", "The crystal lies 19 meV per atom above another structure of this formula, one built by analogy with a form of La₅TcSn₂, in space group Pnma.", "The magnetic order is undecided, since the lowest states are too close to rank with confidence."]}, "run_times": {"this_property": ["r²SCAN single point with electric field gradients, 2 runs (16 atoms, spin-polarised): 95 s (180 k-points) and 2.3 min (352 k-points) on 16 vCPUs (AMD EPYC).", "r²SCAN single point (16 atoms, 192 k-points, spin-polarised): 99 s on 16 vCPUs (AMD EPYC).", "Together these used 88 vCPU-minutes."]}}